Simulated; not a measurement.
{"formula": "Zn3Al2S6", "space_group": "R3", "property": "Bader charges", "method": {"name": "r²SCAN, with Bader's analysis of the density", "program": "our DFT code", "known_error": "In our tests on over 100 crystals, our DFT code's and VASP's mean charges of an element differed by 0.01 e in the median, and by about 0.3 e at most, in perchlorates, where our DFT code's match a calculation with all the electrons."}, "notes": ["Sites are numbered by element in the order of the structure's list, and are given only where an element's atoms differ by 0.05 e or more.", "A Bader charge is not an oxidation state: in a salt it's usually smaller, and in an alloy it also counts how the atoms share the space.", "Our own script averages the atoms' charges, and gives any maximum of the density on a bond between two like atoms of a non-metal or metalloid to those atoms.", "The remaining notes are on the crystal's structure and ground state.", "The gap in r²SCAN is typically 20 to 30% too narrow, by our tests."], "values": {"mean_charges_e": {"Zn": 0.96, "Al": 2.35, "S": -1.26}, "charges_of_unlike_sites_e": {"S1": -1.2, "S2": -1.2, "S3": -0.92, "S4": -1.42}, "mean_basin_volumes_Å3": {"Zn": 13.0, "Al": 5.3, "S": 29.7}}, "structure": {"cell": {"a": 6.558, "c": 18.353}, "sites": [["Zn", "9b", 0.005, 0.3172, 0], ["Al", "3a", 0, 0, 0.1653], ["Al", "3a", 0, 0, 0.5019], ["S", "3a", 0, 0, 0.2898], ["S", "3a", 0, 0, 0.6268], ["S", "3a", 0, 0, 0.9505], ["S", "9b", 0.0148, 0.3352, 0.1276]], "relaxed_in": "r²SCAN", "starting_structure": "a calculated one from the Materials Project"}, "ground_state": {"method": "r²SCAN", "program": "our DFT code", "energy_above_hull_meV_per_atom": 25, "magnetic_order": "none"}, "run_times": {"this_property": ["Our DFT code, r²SCAN single point with Bader charges (11 atoms, 196 k-points): 14 s on 4 vCPUs (AMD EPYC)."]}}